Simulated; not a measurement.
{"formula": "YSc2HfP4", "space_group": "P2/m", "property": "relaxed structure and formation energy", "method": {"name": "r²SCAN", "program": "dft", "known_error": "On compounds other than oxides and halides in our tests, it missed measured formation enthalpies by 0.06 eV per atom and volumes by 1.6% on average. Its competing phases and elements may have used any of our builds. Put on one zero, their energies agreed within 0.13 meV per atom in nine of ten, but about one magnetic run in fifty ended in another state."}, "notes": ["A learned potential took the relaxation's first steps, and DFT finished it. No distortion of lower symmetry was looked for, except any that an order of spins or orbitals brings, so the crystal may be unstable against one.", "The values with spin–orbit coupling rest on a further run, with no atom moved. All the others leave it out.", "The hull is built from a list of measured and predicted phases of these elements, in the same method. Most of those were relaxed by a learned potential and then loosely by DFT, which in a few left the potential's cell as it was.", "In our tests the cohesive energies of 22 transition metals missed by 0.4 eV per atom on average, and a compound carries its elements' errors in proportion.", "The states at the Fermi level are averaged over about 0.1 eV.", "A label such as Sc1 counts that element's sites, in the structure's order.", "Our list of phases has no other structure of this formula, so none was compared."], "values": {"formation_energy_eV_per_atom": -1.666, "energy_above_hull_meV_per_atom": 26, "cohesive_energy_eV_per_atom": 5.68, "band_gap_eV": 0.0, "states_at_fermi_level_per_eV_per_atom": 0.2, "unenhanced_sommerfeld_coefficient_mJ_per_K2_per_mol_of_atoms": 0.47, "density_g_per_cm3": 5.14, "volume_Å3_per_atom": 19.44, "magnetic_order": "none", "formation_energy_with_spin_orbit_eV_per_atom": -1.665, "band_gap_with_spin_orbit_eV": 0.0, "states_at_fermi_level_with_spin_orbit_per_eV_per_atom": 0.2, "dimensions_of_bonding": 3, "is_polar": false, "nearest_neighbours_Å": {"Sc–P": 2.63, "Hf–P": 2.66, "Y–P": 2.74}, "neighbours": {"Y": "6 P (2 at 2.74 and 4 at 2.75 Å) [YP₆ octahedron]", "Sc1": "6 P at 2.71 Å [ScP₆ octahedron]", "Sc2": "6 P at 2.63 Å [ScP₆ octahedron]", "Hf": "6 P (2 at 2.66 and 4 at 2.67 Å) [HfP₆ octahedron]", "P1": "3 Sc (1 at 2.63 and 2 at 2.71 Å), 2 Hf at 2.67 Å and 1 Y at 2.74 Å", "P2": "3 Sc (2 at 2.63 and 1 at 2.71 Å), 1 Hf at 2.66 Å and 2 Y at 2.75 Å"}, "shortest_distances_of_other_pairs_Å": {"Y–Sc": 3.79, "Sc–Hf": 3.79, "Y–Y": 3.8, "Sc–Sc": 3.8, "Hf–Hf": 3.8, "Y–Hf": 3.81}, "lowest_mixture_of_other_formulas": [{"formula": "Sc2HfP3", "space_group": "C2/m", "share_of_atoms": 0.75, "formation_energy_eV_per_atom": -1.633, "structure_is_from": "Alexandria"}, {"formula": "YP", "space_group": "Fm-3m", "share_of_atoms": 0.25, "formation_energy_eV_per_atom": -1.872, "structure_is_from": "the Materials Project"}], "energy_above_that_mixture_meV_per_atom": 26}, "structure": {"cell": {"a": 6.567, "b": 3.801, "c": 6.601, "beta": 109.36}, "sites": [["Y", "1a", 0, 0, 0], ["Sc", "1e", 0.5, 0.5, 0], ["Sc", "1g", 0.5, 0, 0.5], ["Hf", "1f", 0, 0.5, 0.5], ["P", "2m", 0.2517, 0, 0.7411], ["P", "2n", 0.2585, 0.5, 0.2628]], "relaxed_in": "r²SCAN", "before_relaxation": {"source": "a calculated one from the Alexandria database", "space_group": "P2/m", "cell": {"a": 6.558, "b": 3.803, "c": 6.595, "beta": 109.32}, "sites": [["Y", "1a", 0, 0, 0], ["Sc", "1e", 0.5, 0.5, 0], ["Sc", "1g", 0.5, 0, 0.5], ["Hf", "1f", 0, 0.5, 0.5], ["P", "2m", 0.2524, 0, 0.7415], ["P", "2n", 0.2592, 0.5, 0.2628]]}}, "notes_on_the_results": {"notes": ["Through its 6 P, Y shares edges with 2 Y, 6 Sc and 4 Hf, and corners with 6 Sc. Through its 6 P, Sc1 shares edges with 4 Y, 6 Sc and 2 Hf, and corners with 6 Hf. Through its 6 P, Sc2 shares edges with 2 Y, 6 Sc and 4 Hf, and corners with 6 Y. Through its 6 P, Hf shares edges with 4 Y, 6 Sc and 2 Hf, and corners with 6 Sc.", "The formation energy is relative to hcp Y (ferromagnetic in r²SCAN, unlike the real metal; the moments lower that metal by about 40 meV per Y atom), hcp Sc (ferromagnetic in r²SCAN, unlike the real metal; the moments lower that metal by about 40 meV per Sc atom), hcp Hf and black P (measured enthalpies usually start from red P or else from white P, which lies higher).", "No lower state came from starting with parallel spins."]}, "run_times": {"relaxation_and_ground_state": ["The learned potential PET-MAD, first guess at the structure, which DFT may not use (8 atoms): 12 s on 4 vCPUs (Intel Xeon).", "r²SCAN single point, 4 runs (8 atoms): from 13 s (54 k-points, spin-polarised) to 34 s (224 k-points, spin-polarised, light settings) on 4 vCPUs (Intel Xeon), summing to 84 s.", "r²SCAN single point (8 atoms, 616 k-points): 6 s on 16 vCPUs (AMD EPYC).", "r²SCAN relaxation (8 atoms, 250 k-points, 4 steps): 20 s on 16 vCPUs (Intel Xeon).", "r²SCAN single point with band energies (8 atoms, 288 k-points, bands at 394 k-points): 8 s on 16 vCPUs (Intel Xeon).", "r²SCAN single point with density of states (8 atoms, 128 k-points, 1,024-point k-mesh for the density of states): 7 s on 16 vCPUs (AMD EPYC).", "r²SCAN+SOC single point with density of states (8 atoms, 128 k-points, 1,024-point k-mesh for the density of states): 25 s on 16 vCPUs (Intel Xeon).", "Together these used 24 vCPU-minutes."]}}